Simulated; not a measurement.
{"formula": "Bi3O3S", "space_group": "R-3", "property": "orbital make-up of the electronic states", "method": {"name": "r²SCAN, with Löwdin's projections of the states", "program": "our DFT code", "known_error": "In our tests on 61 crystals, our DFT code and VASP agreed within 0.05 eV on a centre and 1 point on a share nine times in ten, but another choice of orbitals often changes a share by 10 to 60% of itself, and typically moves a centre by 0.1 eV, or by 0.3 for an early metal's d and 0.7 for a metal's p."}, "notes": ["Our DFT code projects the states on free atoms' orbitals, made orthogonal by Löwdin's method, and our own script averages over energy, so counts and shares are approximate.", "A shell's centre is the mean energy of the middle 80% of its filled states, over all its element's atoms, and its marks are the means around their 10% and 90% points. Its count includes its share of the bonds, so a formally empty shell has one too.", "What a shell has below the lowest energy that is counted, as in the 2s bands of N, O and F, is left out, so its count can be short.", "Energies are from the Fermi level, and states are counted down to −12 eV, or −17 for Bi 6s. A shell may have gaps between its marks, so its centre is a mean and needn't be a level. Weight in a distant band can pull a mark far out, and the centre too.", "Densities of states are of both spins, and are converged to about 5%, except beside narrow peaks and in dips. Those at the Fermi level are averaged over about 0.1 eV, so beside a steep edge they take in its tail.", "The rest of the states lies in shells that aren't named, such as most elements' outer s, or in no orbital, as between the atoms.", "These states are calculated without spin–orbit coupling, which would split Bi 6p."], "structure": {"cell": {"a": 6.926, "c": 20.397}, "sites": [["Bi", "18f", -0.0012, 0.3596, 0.0745], ["O", "18f", 0.0236, 0.7447, 0.7014], ["S", "6c", 0, 0, 0.1683]], "relaxed_in": "r²SCAN", "starting_structure": "a calculated one from the Alexandria database"}, "values": {"filled_shells": {"Bi 6s": {"electrons_per_atom": 1.8, "centre_eV": -10.94, "lower_mark_eV": -12.7, "upper_mark_eV": -4.1}, "Bi 6p": {"electrons_per_atom": 1.7, "centre_eV": -5.06, "lower_mark_eV": -6.9, "upper_mark_eV": -1.2}, "O 2p": {"electrons_per_atom": 4.8, "centre_eV": -4.96, "lower_mark_eV": -7.0, "upper_mark_eV": -3.2}, "S 3p": {"electrons_per_atom": 4.7, "centre_eV": -3.44, "lower_mark_eV": -6.2, "upper_mark_eV": -2.5}}, "states_at_the_fermi_level_per_eV_per_atom": 0.25, "mean_states_per_eV_per_atom_in_ranges_from_the_fermi_level": {"−1.5 to 0 eV": 0.095, "−0.3 to 0 eV": 0.25, "0 to 0.3 eV": 0.2, "0 to 1.5 eV": 0.32}, "shares_at_the_fermi_level_percent": {"Bi 6p": 61, "O 2p": 18, "Bi 6s": 6, "S 3p": 3, "the rest": 12}, "states_at_the_fermi_level_per_eV_per_atom_of_its_element": {"Bi 6s": 0.034, "Bi 6p": 0.35, "O 2p": 0.11, "S 3p": 0.056}}, "ground_state": {"method": "r²SCAN", "program": "our DFT code", "energy_above_hull_meV_per_atom": 124, "magnetic_order": "none"}, "notes_on_the_results": {"notes": ["Within 1.5 eV of the Fermi level the density of states, per eV and atom and averaged over about 0.1 eV, is highest (0.52) at the upper end of that range. Unaveraged, it is under 0.002, as in a gap or a very light band, from about −2.37 to −0.77 eV."]}, "run_times": {"this_property": ["Our DFT code, r²SCAN single point with density of states (14 atoms, 6×6×6 k-mesh, 12×12×12 k-mesh for the density of states): 36 s on 16 vCPUs (AMD EPYC)."]}}